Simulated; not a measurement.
{"formula": "Mn5Pd6Sn", "space_group": "P2/m", "property": "altermagnetism and spin splitting", "method": {"name": "r²SCAN", "program": "dft", "known_error": "Its classing of a given order agreed with a second analysis for all 137 antiferromagnets in our tests, so it is as sure as the calculated order and structure."}, "notes": ["The values leave out spin–orbit coupling.", "The remaining notes are on the crystal's structure and ground state.", "r²SCAN can give a metal moments that are too large, or that the real one lacks, and can choose the wrong order.", "r²SCAN's large moments on Mn made several metals' volumes over 5% too large in our tests."], "caution": "The crystal's structure or ground state is in some doubt; see the notes after the results.", "structure": {"cell": {"a": 4.622, "b": 5.866, "c": 6.838, "beta": 96.9}, "sites": [["Mn", "1a", 0, 0, 0], ["Mn", "2m", 0.3382, 0, 0.6642], ["Mn", "2n", 0.3404, 0.5, 0.659], ["Pd", "2j", 0.5, 0.2441, 0], ["Pd", "4o", 0.1629, 0.2468, 0.3355], ["Sn", "1b", 0, 0.5, 0]], "relaxed_in": "r²SCAN", "starting_structure": "a calculated one from the Alexandria database"}, "values": {"is_altermagnet": false, "largest_spin_moment_within_a_sphere_μB": 4.17}, "ground_state": {"method": "r²SCAN", "program": "dft", "energy_above_hull_meV_per_atom": 34, "magnetic_order": "antiferromagnetic"}, "notes_on_the_results": {"notes": ["In the calculated order, spins are opposed in all of the Mn3–Mn3 pairs at 2.77 Å and in all of the Mn2–Mn2 pairs at 2.84 Å. An element's sites are numbered as they come in the structure. The real crystal's pattern can be another.", "It isn't an altermagnet, since a translation takes one spin's atoms to the other's, which makes the two spins' bands the same at every k-point. None of the orders that were searched is one.", "The remaining notes are on the crystal's structure and ground state.", "In its magnetic order, a distortion shifts atoms by up to 0.02 Å, which is averaged out in the structure that is given."]}}